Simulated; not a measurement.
{"formula": "Sr7Y6SF30", "space_group": "R-3", "property": "lattice thermal conductivity", "of": {"temperature_K": 300}, "method": {"name": "the phonons' Boltzmann equation with three-phonon, four-phonon and isotope scattering, and wave-like tunnelling between branches, on forces from r²SCAN", "program": "The DFT code, phono3py 4.13 and FourPhonon 1.3, with our own scripts for the force constants", "known_error": "In our tests near 300 K, some in PBEsol, crystals that were too anharmonic for this method or had imaginary modes came out at 0.3 to 4 times the measured value."}, "notes": ["The crystal is taken as perfectly ordered, and any mixing of its elements on one kind of site, as in a solid solution, would usually lower the conductivity, and greatly if their masses differ widely.", "An element's sites are numbered in the order in which the structure lists them.", "Wavevectors q are in the reciprocal axes of the conventional cell. After ≡ comes the shortest equivalent one.", "The remaining notes are on the crystal's structure and ground state.", "The gap of a halide in r²SCAN is typically 25 to 35% too narrow, by our tests."], "caution": "Some of these results are doubtful; see the notes after them.", "values": {"conductivity_W_per_m_K": null}, "structure": {"cell": {"a": 14.441, "c": 9.834}, "sites": [["Sr", "3a", 0, 0, 0], ["Sr", "18f", 0.0116, 0.4353, 0.6718], ["Y", "18f", 0.052, 0.8684, 0.3268], ["S", "3b", 0, 0, 0.5], ["F", "18f", 0.0235, 0.4426, 0.9242], ["F", "18f", 0.0286, 0.4263, 0.4212], ["F", "18f", 0.0393, 0.9002, 0.7514], ["F", "18f", 0.051, 0.8655, 0.0875], ["F", "18f", 0.057, 0.2305, 0.5029]], "relaxed_in": "r²SCAN", "starting_structure": "a guess, made by putting other elements into another crystal's structure, and relaxing or resizing it with learned potentials"}, "ground_state": {"method": "r²SCAN", "program": "dft", "energy_above_hull_meV_per_atom": 0, "magnetic_order": "none"}, "notes_on_the_results": {"notes": ["The conductivity isn't settled, since at 300 K the calculated widths of its phonons are on average 9.4% of their frequencies, and we trust this perturbation theory only up to 8%. Without four-phonon scattering, whose calculated rates are unsure once they are so high, the mean width would be 6.2%. The fitted force constants give no imaginary phonon.", "The solution itself came to 0.97 W/(m K), as a mean over directions. That and the figures below may be far off, and count as no values. In our tests, crystals that were too anharmonic mostly came out at 0.4 to 0.9 times their measured conductivities, but CuI at 4 times. The force constants were fitted to the forces in 48 randomly displaced supercells, with Born charges found by perturbation theory with r²SCAN.", "By direction, the solution came to 0.93 W/(m K) in the plane of a and b, and 1.05 along c.", "The heat capacity is 2.71 MJ/(m³ K). In displacements as large as classical thermal motion's, the cubic forces are 16% of the harmonic ones. The strongest bonds set that figure, which says little of a loosely held atom. Over all the modes, most of which carry little heat, the phonons' widths are on average 9.4% of their frequencies, and would be 6.2% without four-phonon scattering. Four-phonon collisions make 24% of the scattering of those that carry the heat.", "Half of the heat is carried by phonons below 60 cm⁻¹, and nine tenths below 277, in a spectrum that reaches 474 and whose widest gap runs from 422 to 452. Half is carried by free paths of over 1.1 nm, in modes that hold 1.2% of the heat capacity. Half is carried by phonons that are faster than 2.0 km/s, and half by those that live longer than 0.58 ps. These medians follow whichever modes still carry the heat, so more scattering can raise them.", "By frequency, in steps of 50 cm⁻¹ from zero, the shares of the heat are 31, 29, 13, 7, 6, 6 and 4%, with 4% above 350. By branch, counted from the lowest at each wavevector, the first 6 carry 7, 23, 13, 11, 0 and 1%, and the other 126 together 45%.", "These are the 8 modes with the largest shares of the heat on this mesh of 135 wavevectors, each with its number of equivalent wavevectors, its frequency, speed and lifetime, and their joint share: branch 4 at q = (1/3, 0, 0), ×6, 50 cm⁻¹, 5.3 km/s, 1.0 ps, 7.2%; branch 2 at q = (1/3, 0, 1/5), ×6, 36 cm⁻¹, 3.1 km/s, 3.1 ps, 6.0%; branch 2 at q = (0, 0, 1/5), ×2, 20 cm⁻¹, 2.9 km/s, 9.7 ps, 5.1%; branch 1 at q = (0, 0, 1/5), ×2, 20 cm⁻¹, 2.9 km/s, 9.7 ps, 5.1%; branch 3 at q = (1/3, 1/3, 0), ×6, 48 cm⁻¹, 2.8 km/s, 1.2 ps, 1.6%; branch 2 at q = (0, 1/3, 2/5), ×6, 44 cm⁻¹, 2.5 km/s, 1.5 ps, 1.5%; branch 3 at q = (0, 0, 1/5), ×2, 38 cm⁻¹, 5.1 km/s, 0.89 ps, 1.5%; branch 4 at q = (1/3, 0, 1/5), ×6, 59 cm⁻¹, 4.7 km/s, 0.32 ps, 1.4%. The modes nearest Γ also stand for the longer waves that the mesh misses, so their shares, and those of the lowest frequencies, depend on the mesh. The four-phonon rates are sampled at random, so the lifetime and share of a mode that is scattered mostly that way can be far off.", "It would be 18% higher without four-phonon scattering, the same with one isotope of each element, and the same by relaxation times. Tunnelling between modes gives 75% of it, or 0.73 W/(m K), which is left out of the shares of the heat above. Our own correction for the longest sound waves, which phono3py's mesh samples poorly, gives 3% of the conductivity. In grains of 100 nm, whose walls scatter every phonon, it is 0.96 W/(m K), or 99% as much. That includes 0.73 W/(m K) of tunnelling, which was calculated again with the walls' scattering added to the modes' widths. Of the heat in those grains, tunnelling aside, half is carried below 65 cm⁻¹ and nine tenths below 283, and the lowest three branches carry 41%. With tunnelling, the conductivity within such a grain is 0.92 W/(m K) along a, 0.92 along b and 1.03 along c. Tunnelling isn't calculated again for the mean values without four-phonon scattering and with one isotope of each element, but is held at 0.73 W/(m K).", "By the fitted force constants, the lowest optical mode at Γ is 29 cm⁻¹, moving the atoms mostly along c, with 75% of its kinetic energy on Sr (74% on Sr1) and 25% on F (18% on F3); and the lowest mode of the waves that double the cell, at q = (0, 1/2, 1) ≡ (1/2, 1/2, 0), is 22 cm⁻¹, moving the atoms mostly along c, with 75% of its kinetic energy on Sr (72% on Sr1) and 25% on F (17% on F3). Under 40 cm⁻¹ the fit can be off by tens of cm⁻¹, and can hide a weak instability. A mode can be low because its atoms are heavy, so these shares needn't show which atom is held most loosely.", "At 300 K its phonons are strongly damped. Heat then also shifts their frequencies, which is left out, and can change the value by a third or more.", "A separate calculation of its harmonic spectrum, by frozen waves, found no imaginary mode at its own wavevectors.", "The remaining notes are on the crystal's structure and ground state.", "The crystal's relaxation began in space group R3 with 44 atoms in the primitive cell, and ended within 0.03 Å of the higher symmetry of space group R-3."]}, "run_times": {"this_property": ["Drawing of randomly displaced supercells: 4 s on 4 vCPUs (AMD EPYC).", "r²SCAN single point, 52 runs: from 12 s (220 atoms, 1 k-point) to 2.4 min (176 atoms, 4 k-points) on 16 vCPUs, summing to 42 min.", "r²SCAN DFPT permittivity and Born charges with their ground state (44 atoms, 3×3×3 k-mesh, further k-points of its own for the field's response): 28 s on 16 vCPUs (Intel Xeon).", "phono3py and FourPhonon, phonon Boltzmann transport with three-phonon scattering and randomly sampled four-phonon processes, after a fit of force constants to given forces (44 atoms, 135 three-phonon q-points): 11 min on 16 vCPUs (AMD EPYC).", "Together these used 14 vCPU-hours."]}}